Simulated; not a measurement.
{"formula": "Ga8SbAs7", "space_group": "F-43m", "property": "second-order optical susceptibility", "method": {"name": "r²SCAN perturbation theory to third order, for the electrons at low frequency with the ions held", "program": "The DFT code, with our own scripts for the figures over directions", "known_error": "The error of these figures isn't known, since our tests against measurement counted no such run."}, "notes": ["The response has local fields but no excitons, and keeps r²SCAN's own gap, which is about 0.5 eV on its k-mesh, though a mesh can miss the band edges.", "A direction in square brackets is a lattice vector's.", "The values leave out spin–orbit coupling.", "The remaining notes are on the crystal's structure and ground state.", "With spin–orbit coupling a gap in r²SCAN is usually too narrow, so it needn't be nearer the real one than the gap without."], "caution": "Some of these results are doubtful; see the notes after them.", "structure": {"cell": {"a": 11.455}, "sites": [["Ga", "16e", 0.1295, 0.1295, 0.1295], ["Ga", "16e", 0.6247, 0.6247, 0.6247], ["Sb", "4a", 0, 0, 0], ["As", "4b", 0.5, 0.5, 0.5], ["As", "24g", 0.0001, 0.25, 0.25]], "relaxed_in": "r²SCAN", "starting_structure": "an ordered model of a disordered alloy, made by putting other elements into a structure from the Materials Project or the Crystallography Open Database and relaxing it with the learned potential PET-OMat"}, "values": {"powder_d_pm_per_V": null, "largest_d_with_pump_and_harmonic_polarised_alike_pm_per_V": null}, "ground_state": {"method": "r²SCAN", "program": "dft", "energy_above_hull_meV_per_atom": 18, "magnetic_order": "none"}, "notes_on_the_results": {"notes": ["This run failed a check, so its figures are only in these notes, as calculated, and aren't given as values. In r²SCAN the least direct gap is only 0.55 eV, under our limit of 0.7 eV, below which a response of third order depends strongly on the gap, and may not be converged.", "d = χ⁽²⁾/2 in pm/V, with x, y and z along a, b and c: d₁₄ = −165, and symmetry gives the rest.", "Kurtz and Perry's root mean square over orientations, as for a powder, is 139 pm/V. With the pump and its harmonic polarised alike, d reaches 190 pm/V, along [111].", "The electrons' refractive index at low frequency is 3.529. Miller's ratio, the powder's d over the cube of the mean susceptibility of 11.5, is 0.093 pm/V. The run bounds its own numerical error at 0.08 pm/V in an entry of d.", "The remaining notes are on the crystal's structure and ground state.", "Without spin–orbit coupling, a narrow gap in r²SCAN of a compound of Sb, Te, Hg or Tl can be too wide as well as too narrow."]}, "run_times": {"this_property": ["r²SCAN DFPT Raman tensors and χ⁽²⁾ with their ground state (16 atoms, 3×3×3 k-mesh, 5×5×5 k-mesh for the density and further k-points of its own for the field's response): 11 min on 16 vCPUs (AMD EPYC)."]}}